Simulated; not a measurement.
{"formula": "RbKPt2O4", "space_group": "Amm2", "property": "Bader charges", "method": {"name": "r²SCAN, with Bader's analysis of the density", "program": "our DFT code", "known_error": "In our tests on over 100 crystals, our DFT code's and VASP's mean charges of an element differed by 0.01 e in the median, and by about 0.3 e at most, in perchlorates, where our DFT code's match a calculation with all the electrons."}, "notes": ["Sites are numbered by element in the order of the structure's list, and are given only where an element's atoms differ by 0.05 e or more.", "A Bader charge is not an oxidation state: in a salt it's usually smaller, and in an alloy it also counts how the atoms share the space.", "Our own script averages the atoms' charges, and gives any maximum of the density on a bond between two like atoms of a non-metal or metalloid to those atoms.", "The values leave out spin–orbit coupling.", "The remaining notes are on the crystal's structure and ground state.", "The magnetic orders were compared without spin–orbit coupling, which is strong on Pt, and can change which is lowest.", "r²SCAN can choose the wrong magnetic order, or give one to a crystal that really has none."], "caution": "The crystal's structure or ground state is in some doubt; see the notes after the results.", "structure": {"cell": {"a": 6.048, "b": 4.659, "c": 11.768}, "sites": [["Rb", "2a", 0, 0, 0], ["K", "2b", 0.5, 0, 0.3967], ["Pt", "2a", 0, 0, 0.7], ["Pt", "2b", 0.5, 0, 0.6946], ["O", "4c", 0.2481, 0, 0.59], ["O", "4c", 0.2582, 0, 0.8041]], "relaxed_in": "r²SCAN", "starting_structure": "a calculated one from the Open Quantum Materials Database"}, "values": {"mean_charges_e": {"Rb": 0.86, "K": 0.87, "Pt": 1.04, "O": -0.96}, "charges_of_unlike_sites_e": {"Pt1": 0.99, "Pt2": 1.1}, "mean_basin_volumes_Å3": {"Rb": 26.3, "K": 21.3, "Pt": 24.2, "O": 15.7}}, "ground_state": {"method": "r²SCAN", "program": "our DFT code", "energy_above_hull_meV_per_atom": 33, "magnetic_order": "antiferromagnetic"}, "notes_on_the_results": {"notes": ["The basins leave out 4% of the cell, where the density is under 0.001 electrons per bohr³.", "The remaining notes are on the crystal's structure and ground state.", "A non-collinear magnetic order, of which none was calculated, is likely to be lower.", "Without a U, the gap in r²SCAN of a compound with moments on an open d shell can be several times too narrow."]}, "run_times": {"this_property": ["Our DFT code, r²SCAN single point with Bader charges (16 atoms, 144 k-points, spin-polarised): 67 s on 16 vCPUs (Intel Xeon)."]}}